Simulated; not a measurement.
{"formula": "TbAgSe2", "space_group": "I4_1md", "property": "lattice thermal conductivity", "of": {"temperature_K": 300}, "method": {"name": "harmonic phonons by finite displacements in r²SCAN", "program": "Our DFT code for the forces and phonopy 4.13 for the interpolation, with our own scripts for the force constants and sums", "known_error": "In our tests of r²SCAN, 11 of 136 crystals with a measured structure had an imaginary mode, and in 7 crystals whose lowest mode was at 20i to 73i cm⁻¹, VASP's lay within 9 cm⁻¹ of it."}, "notes": ["Wavevectors q are in the reciprocal axes of the conventional cell.", "Our tests of these vibrations against measurement had no crystal with a partly filled 4f shell in the core.", "The remaining notes are on the crystal's structure and ground state.", "Tb is calculated as trivalent, with its 4f electrons held in the core, so their moment and levels are left out. Its PAW file is pslibrary's, regenerated with an added f projector that was set by agreement with VASP.", "r²SCAN puts Cu's and Ag's filled d levels too high, so such a compound's gap is typically 0.6 to 1.1 eV too narrow, and can close."], "caution": "The crystal's structure or ground state is in some doubt; see the notes after the results.", "structure": {"cell": {"a": 5.677, "c": 12.34}, "sites": [["Ag", "4a", 0, 0, 0], ["Tb", "4a", 0, 0, 0.4642], ["Se", "4a", 0, 0, 0.2293], ["Se", "4a", 0, 0, 0.6956]], "relaxed_in": "r²SCAN", "starting_structure": "a calculated one from the Materials Project"}, "values": {"conductivity_W_per_m_K": null}, "ground_state": {"method": "r²SCAN", "program": "our DFT code", "energy_above_hull_meV_per_atom": 39, "magnetic_order_without_4f_moments": "none"}, "notes_on_the_results": {"notes": ["No conductivity was calculated, since the Boltzmann equation needs every phonon to be real.", "There are imaginary modes at 4 of the 4 wavevectors that were calculated. The lowest calculated mode is 53i cm⁻¹ at q = (1/2, 1/2, 0). It has 96% of its kinetic energy on Se, and moves the atoms mostly perpendicular to c. Se moves furthest. So the crystal would distort at 0 K, unless zero-point motion prevents it. Heat can make such a structure stable, which harmonic phonons can't show.", "The remaining notes are on the crystal's structure and ground state.", "The crystal's relaxation moved far from the starting structure.", "The crystal lies 39 meV per atom above another structure of this formula, one built by analogy with a form of TbAgTe₂, in space group P-42_1m."]}, "run_times": {"this_property": ["Our DFT code, r²SCAN single point, 11 runs (8 atoms, 128 k-points): 33 to 67 s each on 4 vCPUs (AMD EPYC), summing to 8.4 min.", "Our DFT code, r²SCAN single point, 27 runs (16 atoms, 64 k-points): 18 to 30 s each on 16 vCPUs, summing to 11 min.", "Our DFT code, r²SCAN DFPT permittivity and Born charges with their ground state (8 atoms, 75 k-points, 144-point k-mesh for the field's response in a reduced basis): 6.9 min on 4 vCPUs (AMD EPYC).", "Our DFT code, r²SCAN DFPT permittivity and Born charges with their ground state (8 atoms, 288 k-points, 1,152-point k-mesh for the field's response in a reduced basis): 3.7 min on 16 vCPUs (AMD EPYC).", "phonopy, phonon spectrum and thermal properties from given force constants (8 atoms): 2 s on 4 vCPUs (Intel Xeon).", "phonopy, phonon density of states from given force constants (8 atoms): 2 s on 4 vCPUs (Intel Xeon).", "Together these used 5.1 vCPU-hours."]}}